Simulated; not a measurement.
{"material": "monolayer MoTe₂ on TiC(100)", "family": "contacts to monolayer semiconductors", "design": {"channel": "MoTe2", "contact": "TiC", "face": null}, "system": "monolayer MoTe₂ on TiC(100)", "channel": "MoTe₂", "contact": "TiC", "contact_structure": "rock salt", "contact_face": "(100)", "method": "One unstrained sheet on a slab of the contact, relaxed in r²SCAN+rVV10 by our DFT code, with 0.1 eV of Gaussian smearing, from a structure that the learned potential PET-MAD had chosen and relaxed. The free sheet's HSE06 band edges, with spin–orbit shifts from r²SCAN in VASP, are placed by the electrostatic potential at the sheet's innermost atoms. The values are the cells' weighted mean.", "check_against_measurements": {"summary": "Against published spectra of 18 monolayers on clean conductors (such as those of Bruix et al.), hole barriers were 0.20 eV off (root mean square, and 0.64 at worst), and the change from one channel to another 0.13 eV off, while three monolayer transistors' electron barriers (Xing et al. and Liu et al.) were 0.16 to 0.63 eV under the calculated ones. The change from one contact to another is much less sure: in those spectra it was 0.23 eV off, no better than predicting no change (0.20), and in devices, mostly of thicker flakes that were calculated as one sheet, it was 0.34 eV off against 0.42, a gain that rests on one laboratory's series, with only 5 of 14 large calculated changes measured at half their size or more. One more measured contact gave no result, as its relaxation didn't settle. A later comparison, with one spectrum each of MoSSe, WSSe, PtTe₂, phosphorene, arsenene and PbI₂ (such as that of Sakano et al.), was worse: their hole barriers were 0.38 eV off (0.73 for phosphorene), and a change of channel 0.41 eV, against 0.73 for predicting none. Beyond those, only the dichalcogenides of Mo and W, PtSe₂, InSe and GaSe were compared. The other properties, the metallic compounds and most of the other contacts weren't.", "properties": {"electron barrier": {"bar": "missed, with an error of 0.23 eV in a change of contact in spectra, against 0.20 for predicting no change, though it met the bar in devices and, over all the spectra, for a change of channel", "least_change_taken_as_resolved": "0.45 eV"}, "hole barrier": {"bar": "missed, with an error of 0.23 eV in a change of contact in spectra, against 0.20 for predicting no change, though it met the bar in devices and, over all the spectra, for a change of channel", "least_change_taken_as_resolved": "0.45 eV"}}, "failed": {"a barrier's change between two contacts, against spectra": "an error in a change of 0.23 eV, against a bar of 0.40 and 0.20 for predicting no change, though it beat that against devices"}}, "limits": "This is an ideal, clean and static contact to an undoped sheet, unlike a metal that is evaporated straight onto one. The free sheet's edges are moved rigidly, which leaves out the contact's screening of the gap and the mixing of their states. Barriers read from transistors can be far lower. Only pure Fe, Co and Ni have spin, and no charge density wave is looked for. The sheet can shift one thin slab's work function by up to about 0.3 eV.", "caution": "Some of these results are doubtful; see the notes after them.", "definitions": "The electron barrier is the sheet's conduction edge less the Fermi level, and the hole barrier the Fermi level less its valence edge. The spacing is between the two facing planes of atoms. The work of separation parts the two without letting either relax.", "free_sheet": {"structure": "2H", "lattice_A": [3.539, 3.539], "ionisation_energy_eV": 5.079, "electron_affinity_eV": 3.703}, "values": {"electron_barrier_eV": 0.578, "hole_barrier_eV": 0.798, "work_function_of_slab_underside_eV": 4.645, "vacuum_level_change_on_adding_sheet_eV": -0.369, "rigid_work_of_separation_J_per_m2": 0.595, "spacing_between_outer_planes_A": 3.052}, "cells": [{"contact_thickness": "5 planes", "contact_strains": [0.0135, 0.0031], "area_A2": 75.92, "weight": 0.5, "values": {"electron_barrier_eV": 0.598, "hole_barrier_eV": 0.778, "work_function_of_slab_underside_eV": 4.658, "vacuum_level_change_on_adding_sheet_eV": -0.363, "rigid_work_of_separation_J_per_m2": 0.597, "spacing_between_outer_planes_A": 3.049}, "largest_force_eV_per_A": 0.01, "structure_from_learned_potential": {"cell_A": [[-0.0, 6.129, 0.0], [-12.386, -3.065, 0.0], [0.0, 0.0, 29.345]], "symbols": ["Mo", "Te", "Te", "Mo", "Te", "Te", "Mo", "Te", "Te", "Mo", "Te", "Te", "Mo", "Te", "Te", "Mo", "Te", "Te", "Mo", "Te", "Te", "Ti", "Ti", "Ti", "Ti", "Ti", "Ti", "Ti", "Ti", "C", "C", "C", "C", "C", "C", "C", "C", "Ti", "Ti", "Ti", "Ti", "Ti", "Ti", "Ti", "Ti", "C", "C", "C", "C", "C", "C", "C", "C", "Ti", "Ti", "Ti", "Ti", "Ti", "Ti", "Ti", "Ti", "C", "C", "C", "C", "C", "C", "C", "C", "Ti", "Ti", "Ti", "Ti", "Ti", "Ti", "Ti", "Ti", "C", "C", "C", "C", "C", "C", "C", "C", "Ti", "Ti", "Ti", "Ti", "Ti", "Ti", "Ti", "Ti", "C", "C", "C", "C", "C", "C", "C", "C"], "positions_A": [[-13.944, 4.055, 20.544], [-13.944, 6.118, 22.315], [-13.945, 6.1, 18.759], [-10.421, 4.063, 20.542], [-10.398, 6.118, 22.322], [-10.375, 6.105, 18.753], [-12.167, 7.152, 20.534], [-12.178, 9.174, 22.345], [-12.188, 9.182, 18.72], [-6.889, 4.077, 20.539], [-6.858, 6.115, 22.335], [-6.832, 6.113, 18.738], [-8.616, 7.146, 20.538], [-8.644, 9.179, 22.337], [-8.67, 9.179, 18.734], [-3.34, 4.086, 20.534], [-3.324, 6.109, 22.344], [-3.313, 6.117, 18.722], [-5.082, 7.131, 20.542], [-5.104, 9.182, 22.324], [-5.128, 9.171, 18.75], [0.003, 0.002, 15.593], [-3.097, 0.002, 15.593], [-6.2, 0.0, 15.585], [-9.298, -0.0, 15.571], [-0.002, 3.065, 15.56], [-3.092, 3.065, 15.561], [-6.182, 3.065, 15.572], [-9.28, 3.066, 15.586], [-10.839, -1.536, 15.64], [-1.548, 1.527, 15.639], [-4.644, 1.529, 15.64], [-7.74, 1.534, 15.643], [-10.837, 1.539, 15.642], [-1.549, 4.604, 15.642], [-4.646, 4.604, 15.642], [-7.743, -1.53, 15.643], [-10.838, 1.532, 13.484], [-1.548, 4.597, 13.484], [-4.645, 4.597, 13.484], [-7.741, -1.532, 13.484], [-10.838, -1.532, 13.484], [-1.548, 1.532, 13.484], [-4.645, 1.532, 13.484], [-7.741, 1.532, 13.484], [-9.289, 3.065, 13.502], [0.0, 0.0, 13.502], [-3.096, 0.0, 13.502], [-6.193, 0.0, 13.502], [-9.289, 0.0, 13.502], [0.0, 3.065, 13.502], [-3.096, 3.065, 13.502], [-6.193, 3.065, 13.502], [-9.289, 0.0, 11.33], [0.0, 3.065, 11.33], [-3.096, 3.065, 11.33], [-6.193, 3.065, 11.33], [-9.289, 3.065, 11.33], [0.0, 0.0, 11.33], [-3.096, 0.0, 11.33], [-6.193, 0.0, 11.33], [-7.741, 1.532, 11.329], [-10.838, 1.532, 11.329], [-1.548, 4.597, 11.329], [-4.645, 4.597, 11.329], [-7.741, -1.532, 11.329], [-10.838, -1.532, 11.329], [-1.548, 1.532, 11.329], [-4.645, 1.532, 11.329], [-7.741, -1.532, 9.181], [-10.838, -1.532, 9.181], [-1.548, 1.532, 9.181], [-4.645, 1.532, 9.181], [-7.741, 1.532, 9.181], [-10.838, 1.532, 9.181], [-1.548, 4.597, 9.181], [-4.645, 4.597, 9.181], [-6.193, 0.0, 9.171], [-9.289, 0.0, 9.171], [0.0, 3.065, 9.171], [-3.096, 3.065, 9.171], [-6.193, 3.065, 9.171], [-9.289, 3.065, 9.171], [0.0, 6.129, 9.171], [-3.096, 0.0, 9.171], [-6.193, 3.065, 7.097], [-9.289, 3.065, 7.097], [0.0, 0.0, 7.097], [-3.096, 0.0, 7.097], [-6.193, 0.0, 7.097], [-9.289, 0.0, 7.097], [0.0, 3.065, 7.097], [-3.096, 3.065, 7.097], [-4.645, 4.597, 7.0], [-7.741, -1.532, 7.0], [-10.838, -1.532, 7.0], [-1.548, 1.532, 7.0], [-4.645, 1.532, 7.0], [-7.741, 1.532, 7.0], [-10.838, 1.532, 7.0], [-1.548, 4.597, 7.0]]}, "structure_after_dft": {"cell_A": [[-0.0, 6.129, 0.0], [-12.386, -3.065, 0.0], [0.0, 0.0, 29.345]], "symbols": ["Mo", "Te", "Te", "Mo", "Te", "Te", "Mo", "Te", "Te", "Mo", "Te", "Te", "Mo", "Te", "Te", "Mo", "Te", "Te", "Mo", "Te", "Te", "Ti", "Ti", "Ti", "Ti", "Ti", "Ti", "Ti", "Ti", "C", "C", "C", "C", "C", "C", "C", "C", "Ti", "Ti", "Ti", "Ti", "Ti", "Ti", "Ti", "Ti", "C", "C", "C", "C", "C", "C", "C", "C", "Ti", "Ti", "Ti", "Ti", "Ti", "Ti", "Ti", "Ti", "C", "C", "C", "C", "C", "C", "C", "C", "Ti", "Ti", "Ti", "Ti", "Ti", "Ti", "Ti", "Ti", "C", "C", "C", "C", "C", "C", "C", "C", "Ti", "Ti", "Ti", "Ti", "Ti", "Ti", "Ti", "Ti", "C", "C", "C", "C", "C", "C", "C", "C"], "positions_A": [[-13.945, 4.099, 20.477], [-13.946, 6.166, 22.243], [-13.947, 6.147, 18.698], [-10.426, 4.11, 20.477], [-10.393, 6.167, 22.255], [-10.355, 6.154, 18.69], [-12.158, 7.194, 20.457], [-12.182, 9.214, 22.276], [-12.19, 9.231, 18.663], [-6.903, 4.127, 20.473], [-6.852, 6.163, 22.274], [-6.823, 6.163, 18.676], [-8.602, 7.192, 20.472], [-8.652, 9.227, 22.275], [-8.681, 9.228, 18.675], [-3.349, 4.13, 20.458], [-3.322, 6.15, 22.276], [-3.313, 6.167, 18.664], [-5.077, 7.175, 20.477], [-5.112, 9.232, 22.256], [-5.151, 9.219, 18.689], [0.007, -0.002, 15.609], [-3.104, -0.002, 15.608], [-6.215, -0.002, 15.605], [-9.315, -0.003, 15.59], [-0.011, 3.063, 15.568], [-3.084, 3.063, 15.569], [-6.167, 3.062, 15.591], [-9.268, 3.062, 15.605], [-10.838, -1.534, 15.668], [-1.548, 1.531, 15.663], [-4.644, 1.531, 15.668], [-7.745, 1.531, 15.673], [-10.844, 1.532, 15.667], [-1.548, 4.597, 15.661], [-4.638, 4.596, 15.667], [-7.737, -1.534, 15.673], [-10.838, 1.532, 13.49], [-1.548, 4.597, 13.49], [-4.645, 4.597, 13.49], [-7.741, -1.532, 13.49], [-10.838, -1.532, 13.49], [-1.548, 1.532, 13.49], [-4.645, 1.532, 13.49], [-7.741, 1.532, 13.49], [-9.289, 3.065, 13.516], [0.0, 0.0, 13.516], [-3.096, 0.0, 13.516], [-6.193, 0.0, 13.516], [-9.289, 0.0, 13.516], [0.0, 3.065, 13.516], [-3.096, 3.065, 13.516], [-6.193, 3.065, 13.516], [-9.289, 0.0, 11.351], [0.0, 3.065, 11.351], [-3.096, 3.065, 11.351], [-6.193, 3.065, 11.351], [-9.289, 3.065, 11.351], [0.0, 0.0, 11.351], [-3.096, 0.0, 11.351], [-6.193, 0.0, 11.351], [-7.741, 1.532, 11.349], [-10.838, 1.532, 11.349], [-1.548, 4.597, 11.349], [-4.645, 4.597, 11.349], [-7.741, -1.532, 11.349], [-10.838, -1.532, 11.349], [-1.548, 1.532, 11.349], [-4.645, 1.532, 11.349], [-7.741, -1.532, 9.213], [-10.838, -1.532, 9.213], [-1.548, 1.532, 9.213], [-4.645, 1.532, 9.213], [-7.741, 1.532, 9.213], [-10.838, 1.532, 9.213], [-1.548, 4.597, 9.213], [-4.645, 4.597, 9.213], [-6.193, 0.0, 9.187], [-9.289, 0.0, 9.187], [0.0, 3.065, 9.187], [-3.096, 3.065, 9.187], [-6.193, 3.065, 9.187], [-9.289, 3.065, 9.187], [0.0, 6.129, 9.187], [-3.096, 0.0, 9.187], [-6.193, 3.065, 7.121], [-9.289, 3.065, 7.121], [0.0, 0.0, 7.121], [-3.096, 0.0, 7.121], [-6.193, 0.0, 7.121], [-9.289, 0.0, 7.121], [0.0, 3.065, 7.121], [-3.096, 3.065, 7.121], [-4.645, 4.597, 7.022], [-7.741, -1.532, 7.022], [-10.838, -1.532, 7.022], [-1.548, 1.532, 7.022], [-4.645, 1.532, 7.022], [-7.741, 1.532, 7.022], [-10.838, 1.532, 7.022], [-1.548, 4.597, 7.022]]}}, {"contact_thickness": "6 planes", "contact_strains": [0.0135, 0.0031], "area_A2": 75.92, "weight": 0.5, "values": {"electron_barrier_eV": 0.558, "hole_barrier_eV": 0.818, "work_function_of_slab_underside_eV": 4.631, "vacuum_level_change_on_adding_sheet_eV": -0.375, "rigid_work_of_separation_J_per_m2": 0.593, "spacing_between_outer_planes_A": 3.055}, "largest_force_eV_per_A": 0.009, "structure_from_learned_potential": {"cell_A": [[-0.0, 6.129, 0.0], [-12.386, -3.065, 0.0], [0.0, 0.0, 31.514]], "symbols": ["Mo", "Te", "Te", "Mo", "Te", "Te", "Mo", "Te", "Te", "Mo", "Te", "Te", "Mo", "Te", "Te", "Mo", "Te", "Te", "Mo", "Te", "Te", "Ti", "Ti", "Ti", "Ti", "Ti", "Ti", "Ti", "Ti", "C", "C", "C", "C", "C", "C", "C", "C", "Ti", "Ti", "Ti", "Ti", "Ti", "Ti", "Ti", "Ti", "C", "C", "C", "C", "C", "C", "C", "C", "Ti", "Ti", "Ti", "Ti", "Ti", "Ti", "Ti", "Ti", "C", "C", "C", "C", "C", "C", "C", "C", "Ti", "Ti", "Ti", "Ti", "Ti", "Ti", "Ti", "Ti", "C", "C", "C", "C", "C", "C", "C", "C", "Ti", "Ti", "Ti", "Ti", "Ti", "Ti", "Ti", "Ti", "C", "C", "C", "C", "C", "C", "C", "C", "Ti", "Ti", "Ti", "Ti", "Ti", "Ti", "Ti", "Ti", "C", "C", "C", "C", "C", "C", "C", "C"], "positions_A": [[-12.147, 1.02, 22.704], [-12.159, 3.042, 24.514], [-12.172, 3.051, 20.891], [-8.598, 1.014, 22.708], [-8.626, 3.048, 24.506], [-8.652, 3.048, 20.904], [-10.403, 4.062, 22.711], [-10.379, 6.116, 24.492], [-10.356, 6.104, 20.92], [-5.064, 1.0, 22.712], [-5.086, 3.051, 24.493], [-5.109, 3.04, 20.921], [-6.87, 4.076, 22.708], [-6.84, 6.113, 24.504], [-6.814, 6.112, 20.906], [-1.541, 0.989, 22.714], [-1.54, 3.051, 24.486], [-1.54, 3.034, 20.929], [-3.321, 4.084, 22.704], [-3.306, 6.107, 24.514], [-3.296, 6.116, 20.892], [0.003, 0.001, 17.76], [-3.097, 0.001, 17.761], [-6.2, -0.0, 17.754], [-9.298, -0.001, 17.74], [-0.002, 3.064, 17.729], [-3.092, 3.064, 17.729], [-6.183, 3.064, 17.74], [-9.28, 3.065, 17.753], [-10.839, -1.534, 17.808], [-1.548, 1.528, 17.807], [-4.644, 1.53, 17.808], [-7.74, 1.535, 17.812], [-10.836, 1.54, 17.812], [-1.548, 4.605, 17.812], [-4.647, 4.604, 17.812], [-7.744, -1.529, 17.812], [-10.838, 1.532, 15.65], [-1.548, 4.597, 15.65], [-4.645, 4.597, 15.65], [-7.741, -1.532, 15.65], [-10.838, -1.532, 15.65], [-1.548, 1.532, 15.65], [-4.645, 1.532, 15.65], [-7.741, 1.532, 15.65], [-9.289, 3.065, 15.671], [0.0, 0.0, 15.671], [-3.096, 0.0, 15.671], [-6.193, 0.0, 15.671], [-9.289, 0.0, 15.671], [0.0, 3.065, 15.671], [-3.096, 3.065, 15.671], [-6.193, 3.065, 15.671], [-9.289, 0.0, 13.499], [0.0, 3.065, 13.499], [-3.096, 3.065, 13.499], [-6.193, 3.065, 13.499], [-9.289, 3.065, 13.499], [0.0, 0.0, 13.499], [-3.096, 0.0, 13.499], [-6.193, 0.0, 13.499], [-7.741, 1.532, 13.502], [-10.838, 1.532, 13.502], [-1.548, 4.597, 13.502], [-4.645, 4.597, 13.502], [-7.741, -1.532, 13.502], [-10.838, -1.532, 13.502], [-1.548, 1.532, 13.502], [-4.645, 1.532, 13.502], [-7.741, -1.532, 11.333], [-10.838, -1.532, 11.333], [-1.548, 1.532, 11.333], [-4.645, 1.532, 11.333], [-7.741, 1.532, 11.333], [-10.838, 1.532, 11.333], [-1.548, 4.597, 11.333], [-4.645, 4.597, 11.333], [-6.193, 0.0, 11.33], [-9.289, 0.0, 11.33], [0.0, 3.065, 11.33], [-3.096, 3.065, 11.33], [-6.193, 3.065, 11.33], [-9.289, 3.065, 11.33], [0.0, 6.129, 11.33], [-3.096, 0.0, 11.33], [-6.193, 3.065, 9.184], [-9.289, 3.065, 9.184], [0.0, 0.0, 9.184], [-3.096, 0.0, 9.184], [-6.193, 0.0, 9.184], [-9.289, 0.0, 9.184], [0.0, 3.065, 9.184], [-3.096, 3.065, 9.184], [-4.645, 4.597, 9.17], [-7.741, -1.532, 9.17], [-10.838, -1.532, 9.17], [-1.548, 1.532, 9.17], [-4.645, 1.532, 9.17], [-7.741, 1.532, 9.17], [-10.838, 1.532, 9.17], [-1.548, 4.597, 9.17], [-4.645, 1.532, 7.097], [-7.741, 1.532, 7.097], [-10.838, 1.532, 7.097], [-1.548, 4.597, 7.097], [-4.645, 4.597, 7.097], [-7.741, -1.532, 7.097], [-10.838, -1.532, 7.097], [-1.548, 1.532, 7.097], [-3.096, 3.065, 7.0], [-6.193, 3.065, 7.0], [-9.289, 3.065, 7.0], [0.0, 0.0, 7.0], [-3.096, 0.0, 7.0], [-6.193, 0.0, 7.0], [-9.289, 0.0, 7.0], [0.0, 3.065, 7.0]]}, "structure_after_dft": {"cell_A": [[-0.0, 6.129, 0.0], [-12.386, -3.065, 0.0], [0.0, 0.0, 31.514]], "symbols": ["Mo", "Te", "Te", "Mo", "Te", "Te", "Mo", "Te", "Te", "Mo", "Te", "Te", "Mo", "Te", "Te", "Mo", "Te", "Te", "Mo", "Te", "Te", "Ti", "Ti", "Ti", "Ti", "Ti", "Ti", "Ti", "Ti", "C", "C", "C", "C", "C", "C", "C", "C", "Ti", "Ti", "Ti", "Ti", "Ti", "Ti", "Ti", "Ti", "C", "C", "C", "C", "C", "C", "C", "C", "Ti", "Ti", "Ti", "Ti", "Ti", "Ti", "Ti", "Ti", "C", "C", "C", "C", "C", "C", "C", "C", "Ti", "Ti", "Ti", "Ti", "Ti", "Ti", "Ti", "Ti", "C", "C", "C", "C", "C", "C", "C", "C", "Ti", "Ti", "Ti", "Ti", "Ti", "Ti", "Ti", "Ti", "C", "C", "C", "C", "C", "C", "C", "C", "Ti", "Ti", "Ti", "Ti", "Ti", "Ti", "Ti", "Ti", "C", "C", "C", "C", "C", "C", "C", "C"], "positions_A": [[-12.138, 1.067, 22.618], [-12.163, 3.088, 24.436], [-12.173, 3.104, 20.824], [-8.583, 1.064, 22.633], [-8.634, 3.1, 24.434], [-8.663, 3.1, 20.835], [-10.409, 4.112, 22.637], [-10.374, 6.169, 24.416], [-10.336, 6.156, 20.85], [-5.059, 1.047, 22.637], [-5.093, 3.104, 24.416], [-5.131, 3.092, 20.85], [-6.884, 4.129, 22.632], [-6.833, 6.164, 24.434], [-6.805, 6.165, 20.835], [-1.541, 1.036, 22.637], [-1.54, 3.104, 24.404], [-1.54, 3.085, 20.858], [-3.328, 4.132, 22.618], [-3.304, 6.152, 24.436], [-3.296, 6.169, 20.823], [0.007, -0.002, 17.76], [-3.103, -0.002, 17.76], [-6.213, -0.002, 17.756], [-9.314, -0.003, 17.742], [-0.012, 3.063, 17.72], [-3.086, 3.062, 17.719], [-6.168, 3.062, 17.741], [-9.269, 3.062, 17.756], [-10.839, -1.533, 17.825], [-1.548, 1.531, 17.82], [-4.644, 1.532, 17.825], [-7.745, 1.531, 17.829], [-10.844, 1.532, 17.824], [-1.548, 4.597, 17.818], [-4.638, 4.597, 17.824], [-7.737, -1.533, 17.829], [-10.838, 1.532, 15.64], [-1.548, 4.597, 15.64], [-4.645, 4.597, 15.64], [-7.741, -1.532, 15.64], [-10.838, -1.532, 15.64], [-1.548, 1.532, 15.64], [-4.645, 1.532, 15.64], [-7.741, 1.532, 15.64], [-9.289, 3.065, 15.67], [0.0, 0.0, 15.67], [-3.096, 0.0, 15.67], [-6.193, 0.0, 15.67], [-9.289, 0.0, 15.67], [0.0, 3.065, 15.67], [-3.096, 3.065, 15.67], [-6.193, 3.065, 15.67], [-9.289, 0.0, 13.503], [0.0, 3.065, 13.503], [-3.096, 3.065, 13.503], [-6.193, 3.065, 13.503], [-9.289, 3.065, 13.503], [0.0, 0.0, 13.503], [-3.096, 0.0, 13.503], [-6.193, 0.0, 13.503], [-7.741, 1.532, 13.514], [-10.838, 1.532, 13.514], [-1.548, 4.597, 13.514], [-4.645, 4.597, 13.514], [-7.741, -1.532, 13.514], [-10.838, -1.532, 13.514], [-1.548, 1.532, 13.514], [-4.645, 1.532, 13.514], [-7.741, -1.532, 11.358], [-10.838, -1.532, 11.358], [-1.548, 1.532, 11.358], [-4.645, 1.532, 11.358], [-7.741, 1.532, 11.358], [-10.838, 1.532, 11.358], [-1.548, 4.597, 11.358], [-4.645, 4.597, 11.358], [-6.193, 0.0, 11.346], [-9.289, 0.0, 11.346], [0.0, 3.065, 11.346], [-3.096, 3.065, 11.346], [-6.193, 3.065, 11.346], [-9.289, 3.065, 11.346], [0.0, 6.129, 11.346], [-3.096, 0.0, 11.346], [-6.193, 3.065, 9.222], [-9.289, 3.065, 9.222], [0.0, 0.0, 9.222], [-3.096, 0.0, 9.222], [-6.193, 0.0, 9.222], [-9.289, 0.0, 9.222], [0.0, 3.065, 9.222], [-3.096, 3.065, 9.222], [-4.645, 4.597, 9.192], [-7.741, -1.532, 9.192], [-10.838, -1.532, 9.192], [-1.548, 1.532, 9.192], [-4.645, 1.532, 9.192], [-7.741, 1.532, 9.192], [-10.838, 1.532, 9.192], [-1.548, 4.597, 9.192], [-4.645, 1.532, 7.129], [-7.741, 1.532, 7.129], [-10.838, 1.532, 7.129], [-1.548, 4.597, 7.129], [-4.645, 4.597, 7.129], [-7.741, -1.532, 7.129], [-10.838, -1.532, 7.129], [-1.548, 1.532, 7.129], [-3.096, 3.065, 7.025], [-6.193, 3.065, 7.025], [-9.289, 3.065, 7.025], [0.0, 0.0, 7.025], [-3.096, 0.0, 7.025], [-6.193, 0.0, 7.025], [-9.289, 0.0, 7.025], [0.0, 3.065, 7.025]]}}], "notes_on_the_results": {"notes": ["some of the sheet's atoms lie about a bond's length from the contact's, so mixed states may lie in its gap"]}, "run_times": ["starting structure from the learned potential PET-MAD, 2 runs (101 to 117 atoms): 50 to 55 s each on 16 vCPUs (AMD EPYC).", "r²SCAN+rVV10 relaxation in our DFT code, 2 runs (101 to 117 atoms): 190 to 352 s each on 60 vCPUs (AMD EPYC).", "r²SCAN+rVV10 single point in our DFT code, 2 runs (101 to 117 atoms): 114 to 155 s each on 60 vCPUs (AMD EPYC).", "r²SCAN+rVV10 single points on the whole and its two parts in our DFT code, 2 runs (101 to 117 atoms): 105 to 131 s each on 60 vCPUs (AMD EPYC)."]}